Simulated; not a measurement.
{"material": "amorphous Ge₁₉S₇₅Se₆", "family": "selector and phase-change alloys", "design": {"base": "S", "second": "Ge", "second_percent": 19, "third": "Se", "third_percent": 6, "fourth": null, "fourth_percent": 0}, "nominal_atomic_percent": {"Ge": 19.0, "S": 75.0, "Se": 6.0}, "method": "One cell of this glass, which learned potentials quenched from the melt and DFT then relaxed. One cell's values scatter about the glass's. The melts were cooled under a load, which was chosen to bring six trial glasses near their measured densities. So fast a quench leaves more disorder than a real glass has, and the composition may really crystallise or unmix. VASP then calculated the cells in r²SCAN+rVV10 at one k-point, without spin. A cell counts as relaxed if no force is over 0.15 eV/Å. A learned potential proposes how the ions follow a strain or a field, and directions in which it slides are pinned. That can leave one cell's modulus a fifth too high. The moduli are Voigt's averages, an upper bound. Neighbours are counted within 0.4 Å of the sum of their covalent radii but not across four-membered rings, and their means are over the atoms. The mean bond length averages each kind of bond's median. The formation energy is from the elements' crystals and molecules, whose runs had their own cutoff and k-meshes, with no correction. The electrons' responses are plain r²SCAN's. The spectrum is of independent electrons on a finer mesh, with the empty bands raised by HSE06's shift. Tauc's line is fitted where α is 100,000 to 400,000 per cm. The index is at 1550 nm, from that spectrum alone. The index leaves out the defects' absorption, below the Tauc gap or under 0.25 eV in r²SCAN. A nearly gapless cell's index can be a fifth from the others'.", "check_against_measurements": {"summary": "Against measurements on chalcogenide films and glasses, this method's mean error, and its root-mean-square error in a change, were: density 3% low and 4% (32 cases, and 1 with no value); Young's modulus 14% low and 20% (32 cases); index 7% high and 11% (18 cases); dielectric constant κ 4% high and 24% (8 cases, and 2 with no value); Tauc gap 22% low and 29% (27 cases). Over amorphous materials of all sorts, they were 1% high and 2% for 50 bond lengths, and 1% high and 13% for 53 coordination numbers. Between like materials the Tauc gap did no better than predicting no change. There were too few cases to judge dielectric constant κ. No formation energy or thermal conductivity was compared.", "properties": {"density": {"bar": "met", "least_change_taken_as_resolved": "10%"}, "Young's modulus": {"bar": "missed, with an error in a change of 20%, against a bar of 13% and 44% for predicting no change", "least_change_taken_as_resolved": "22%"}, "refractive index": {"bar": "missed, with an error in a change of 11%, against a bar of 3.5% and 22% for predicting no change", "least_change_taken_as_resolved": "13%"}, "mean bond length": {"bar": "missed, with an error in a change of 2.7% among films, against a bar of 2% and 22% for predicting no change", "least_change_taken_as_resolved": "4%"}, "mean coordination number": {"bar": "missed, with an error in a change of 13% (15% among films), against a bar of 10% and 69% for predicting no change", "least_change_taken_as_resolved": "17%"}}, "failed": {"Tauc gap, between like materials": "an error in a change of 29%, against a bar of 9% and 24% for predicting no change"}}, "atoms_in_the_cell": {"Ge": 19, "S": 75, "Se": 6}, "density_g_per_cm3": 2.545, "youngs_modulus_gpa": 10.447, "mean_coordination": 2.38, "mean_bond_length_angstrom": 2.19, "formation_energy_ev_per_atom": -0.119, "bulk_modulus_gpa": 9.575, "shear_modulus_gpa": 3.963, "failures": [], "structure_from_the_learned_potential": {"cubic_cell_side_angstrom": 13.97, "positions_angstrom": {"Ge": [[12.344, 9.848, 10.485], [0.27, 12.417, 9.098], [1.863, 4.239, 3.831], [4.895, 10.282, 11.919], [9.799, 4.176, 2.681], [0.988, 7.622, 3.784], [6.638, 12.578, 6.894], [3.092, 9.57, 3.61], [13.077, 13.918, 3.895], [9.487, 13.027, 3.956], [10.559, 8.649, 13.101], [5.371, 11.229, 9.185], [13.214, 1.635, 13.051], [10.976, 4.069, 13.486], [9.061, 10.431, 1.766], [3.894, 3.994, 9.439], [1.727, 1.579, 10.903], [7.194, 8.379, 13.702], [0.968, 11.532, 5.682]], "S": [[10.234, 6.821, 4.467], [12.802, 7.681, 10.883], [0.468, 13.702, 5.662], [5.093, 9.684, 2.688], [7.742, 3.871, 7.402], [3.795, 2.396, 10.975], [6.704, 4.067, 0.077], [1.58, 2.119, 3.133], [8.885, 6.731, 5.999], [1.856, 4.63, 6.036], [10.734, 9.04, 1.315], [9.881, 6.811, 7.812], [2.937, 11.538, 4.597], [9.616, 12.578, 1.782], [4.693, 4.916, 0.102], [11.125, 4.965, 4.298], [1.923, 13.903, 9.406], [12.625, 1.682, 10.883], [10.906, 13.185, 9.598], [12.105, 13.842, 13.846], [7.648, 4.283, 3.327], [4.333, 7.27, 8.053], [8.259, 9.804, 3.757], [6.439, 10.401, 7.394], [9.185, 2.965, 6.367], [7.222, 1.113, 11.051], [5.462, 5.27, 10.422], [8.727, 4.179, 11.062], [13.954, 11.321, 10.996], [13.184, 10.349, 4.862], [7.674, 0.373, 4.305], [4.01, 4.289, 3.248], [13.006, 4.645, 7.739], [8.908, 2.081, 10.603], [12.391, 13.298, 8.136], [6.876, 3.092, 1.808], [1.383, 1.044, 13.031], [13.145, 12.13, 2.477], [6.245, 12.946, 4.711], [9.829, 2.18, 13.796], [2.056, 5.31, 9.351], [13.924, 5.503, 6.212], [9.36, 12.173, 8.805], [0.514, 5.674, 2.786], [8.628, 13.541, 7.369], [10.111, 5.532, 0.929], [1.322, 10.922, 7.789], [5.314, 7.588, 2.405], [0.12, 3.035, 10.373], [6.14, 6.512, 8.968], [5.674, 0.422, 13.806], [3.584, 10.281, 10.098], [10.664, 4.693, 11.344], [2.941, 7.745, 4.876], [7.603, 10.549, 0.102], [10.7, 10.477, 11.858], [2.964, 7.184, 9.505], [7.212, 7.392, 1.786], [8.76, 7.5, 12.406], [6.718, 11.121, 10.96], [13.746, 12.824, 0.685], [3.675, 3.663, 1.25], [4.22, 13.379, 12.745], [3.986, 11.515, 13.56], [13.533, 1.876, 2.83], [12.495, 7.518, 12.907], [1.402, 9.136, 2.211], [11.063, 0.4, 4.772], [6.417, 2.328, 7.939], [13.435, 8.396, 5.327], [11.875, 9.694, 8.299], [7.453, 0.073, 12.893], [10.64, 2.412, 7.846], [13.127, 3.711, 13.885], [12.428, 2.723, 7.033]], "Se": [[10.349, 1.951, 1.976], [4.932, 13.371, 8.316], [4.488, 3.153, 7.287], [5.079, 8.08, 12.727], [9.538, 10.968, 5.124], [9.797, 8.933, 8.439]]}}, "structure_relaxed_by_dft": {"cubic_cell_side_angstrom": 14.059, "positions_angstrom": {"Ge": [[12.4, 9.914, 10.504], [0.244, 12.516, 9.137], [1.899, 4.27, 3.895], [4.942, 10.356, 12.026], [9.905, 4.174, 2.683], [1.035, 7.67, 3.852], [6.693, 12.657, 6.968], [3.124, 9.664, 3.677], [13.11, 0.01, 3.95], [9.492, 13.131, 3.986], [10.605, 8.716, 13.136], [5.404, 11.331, 9.286], [13.284, 1.629, 13.08], [11.044, 4.079, 13.56], [9.129, 10.505, 1.77], [3.927, 4.017, 9.5], [1.736, 1.585, 10.946], [7.247, 8.439, 13.809], [0.965, 11.636, 5.717]], "S": [[10.478, 6.763, 4.536], [12.842, 7.746, 10.902], [0.448, 13.819, 5.696], [5.115, 9.781, 2.719], [7.811, 3.939, 7.441], [3.8, 2.432, 11.069], [6.762, 3.991, 0.157], [1.542, 2.164, 3.191], [9.069, 6.718, 6.031], [1.897, 4.746, 6.09], [10.849, 9.18, 1.247], [9.946, 6.849, 7.886], [2.966, 11.637, 4.676], [9.565, 12.69, 1.802], [4.832, 4.931, 0.251], [11.287, 4.885, 4.301], [1.931, 13.976, 9.447], [12.708, 1.672, 10.902], [10.942, 13.259, 9.645], [12.186, 13.91, 13.881], [7.769, 4.309, 3.384], [4.296, 7.425, 8.148], [8.374, 9.83, 3.767], [6.524, 10.485, 7.521], [9.202, 2.953, 6.395], [7.361, 0.996, 11.089], [5.504, 5.351, 10.43], [8.758, 4.142, 11.145], [13.988, 11.419, 11.035], [13.334, 10.391, 4.852], [7.677, 0.376, 4.376], [4.057, 4.166, 3.303], [13.068, 4.653, 7.735], [8.991, 2.052, 10.652], [12.448, 13.414, 8.199], [6.984, 3.062, 1.913], [1.371, 1.021, 13.077], [13.091, 12.303, 2.519], [6.285, 13.002, 4.78], [9.887, 2.194, 13.867], [2.087, 5.336, 9.345], [13.984, 5.492, 6.197], [9.427, 12.229, 8.823], [0.594, 5.724, 2.81], [8.677, 13.64, 7.435], [10.205, 5.549, 0.95], [1.305, 11.007, 7.828], [5.275, 7.7, 2.333], [0.114, 3.026, 10.395], [6.138, 6.5, 8.906], [5.673, 0.472, 13.8], [3.608, 10.397, 10.223], [10.683, 4.699, 11.417], [2.998, 7.814, 4.929], [7.647, 10.613, 0.115], [10.713, 10.523, 11.841], [2.988, 7.207, 9.624], [7.199, 7.458, 1.804], [8.802, 7.536, 12.498], [6.756, 11.223, 11.068], [13.792, 12.952, 0.743], [3.717, 3.642, 1.283], [4.246, 13.444, 12.791], [4.056, 11.604, 13.675], [13.575, 1.935, 2.877], [12.536, 7.577, 12.926], [1.405, 9.224, 2.297], [11.071, 0.422, 4.825], [6.484, 2.42, 8.065], [13.602, 8.47, 5.428], [11.931, 9.789, 8.305], [7.483, 0.066, 12.993], [10.661, 2.398, 7.846], [13.207, 3.703, 13.943], [12.459, 2.731, 7.064]], "Se": [[10.408, 1.942, 1.957], [4.982, 13.47, 8.388], [4.529, 3.136, 7.358], [5.141, 8.135, 12.79], [9.603, 11.067, 5.136], [9.864, 8.993, 8.433]]}}, "run_times": ["melt and quench on a learned NEP in LAMMPS, and an anneal on PET-MAD-S 1.6, 6 runs (100 atoms): 824 to 848 s each on 4 vCPUs (Intel Xeon).", "r²SCAN+rVV10 relaxation in VASP, 6 runs (100 atoms): 386 to 1,359 s each on 16 vCPUs (AMD EPYC, Intel Xeon).", "r²SCAN response to a field in VASP, 4 runs (100 atoms): 1,056 to 2,231 s each on 16 vCPUs (AMD EPYC, Intel Xeon).", "r²SCAN+rVV10 force constants in VASP, 4 runs (100 atoms): 393 to 1,055 s each on 16 vCPUs (AMD EPYC, Intel Xeon).", "r²SCAN+rVV10 elastic constants in VASP, 4 runs (100 atoms): 1,055 to 1,180 s each on 16 vCPUs (AMD EPYC).", "HSE06 levels in VASP, 4 runs (100 atoms): 130 to 198 s each on 16 vCPUs (AMD EPYC, Intel Xeon).", "r²SCAN optical spectrum in VASP, 4 runs (100 atoms): 356 to 1,224 s each on 16 vCPUs (AMD EPYC, Intel Xeon).", "r²SCAN+rVV10 elastic constants in VASP, with no result, 2 runs: 611 to 764 s each on 16 vCPUs (Intel Xeon)."]}